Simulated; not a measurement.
{"formula": "LaWB4", "space_group": "Pbam", "property": "refractive index and optical absorption", "method": {"name": "r²SCAN by independent particles, moved to HSE06's gap, without excitons, local fields, phonons or spin–orbit coupling", "program": "dft", "known_error": "In our tests on 54 crystals with direct gaps over 1.2 eV, it missed the refractive index measured below the gap by 3% on average, while Abbe numbers were about a quarter too high, and absorption near the edge was often only half the measured."}, "notes": ["If p, d or f levels of W form a band edge, spin–orbit coupling mixes them, which can brighten a weak or forbidden transition, though not one that parity forbids, and can shrink the spread between polarisations. r²SCAN misplaces the f levels of La, so the transitions from or to them are unreliable.", "Coordinates of k are in the reciprocal axes of the conventional cell.", "The remaining notes are on the crystal's structure and ground state.", "In an intermetallic compound, boride, carbide or silicide of a transition metal, the gap in r²SCAN can be too wide as well as too narrow."], "values": {"refractive_index_at_long_wavelengths": 5.2, "electronic_permittivity": 27.1, "refractive_index_at_589_nm": 4.05, "refractive_index_at_589_nm_by_polarisation": {"along a": 3.93, "along b": 4.28, "along c": 3.93}, "birefringence_at_long_wavelengths": 0.349, "birefringence_at_589_nm": 0.353, "abbe_number": null, "onset_of_direct_absorption_at_1_per_μm_eV": 0.57, "onset_above_band_gap_eV": 0.15, "onset_of_direct_absorption_at_10_per_μm_eV": 0.95, "direct_absorption_at_589_nm_per_μm": 45, "efficiency_of_an_ideal_solar_cell_0.5_μm_thick_by_direct_absorption_percent": 10.4}, "structure": {"cell": {"a": 6.187, "b": 11.986, "c": 3.75}, "sites": [["La", "4g", 0.1238, 0.1507, 0], ["W", "4g", 0.1256, 0.4182, 0], ["B", "4h", 0.0238, 0.6878, 0.5], ["B", "4h", 0.1109, 0.5452, 0.5], ["B", "4h", 0.1418, 0.9674, 0.5], ["B", "4h", 0.224, 0.8182, 0.5]], "relaxed_in": "r²SCAN", "starting_structure": "a calculated one from the Alexandria database"}, "ground_state": {"method": "r²SCAN", "program": "dft", "energy_above_hull_meV_per_atom": 34, "magnetic_order": "none"}, "notes_on_the_results": {"notes": ["Every transition is moved up by 0.10 eV, which makes the least direct gap 0.50 eV, as in HSE06. The band gap in HSE06 is 0.42 eV, and without phonons nothing is absorbed between the two.", "The transition across r²SCAN's least direct gap, at a point near k = (0.45, 0, 0), is weak: its Kane energy 2|p|²/m is 0.07 eV, as a mean over polarisations (0.00 along a, 0.22 along b and 0.00 along c). The first transition at that point whose mean Kane energy is 1 eV or more lies 0.48 eV higher.", "Some polarisation reaches 1 per μm at 0.55 eV, and at 0.66 eV all of them do, a spread of 0.12 eV. By axis, it is first reached at 0.55 eV along a, 0.60 eV along b and 0.66 eV along c.", "Up to 8 eV, the mean ε₂, smoothed by 0.1 eV, has a peak of 25 at 1.5 eV.", "Light of 589 nm lies above the direct gap, so the index there is the real part of a complex one, which we haven't tested and which can change fast with the wavelength. The mean index doesn't rise from 656 nm to 486, where it is 3.99 and 3.57, so it has no Abbe number.", "Sunlight (AM1.5G) offers 66.8 mA/cm² above the band gap of 0.42 eV, of which a film 500 nm thick on a mirror, with no reflection at its front, absorbs 64.1 by direct transitions. With only the radiative loss of a perfect absorber with that gap, a film's efficiency would be 10.4%.", "The onsets share the error of HSE06's gap. In our tests on 27 semiconductors to which it gave under 1 eV, HSE06 missed the measured gap by 0.2 eV on average."]}, "run_times": {"this_property": ["HSE06 single point with band energies (24 atoms, 64 k-points, bands at 6 k-points): 42 s on 16 vCPUs (AMD EPYC).", "r²SCAN single point with independent-particle optics (24 atoms, 112 k-points, 56-point k-mesh for the optics, 206 bands, k·p interpolation between the k-points): 2.5 min on 4 vCPUs (AMD EPYC).", "r²SCAN single point with independent-particle optics (24 atoms, 112 k-points, 1 k-point for the optics, 96 empty bands): 47 s on 4 vCPUs (AMD EPYC).", "Together these used 24 vCPU-minutes."]}}